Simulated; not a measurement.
{"formula": "C9H6DyN3O7", "space_group": "P-1", "property": "band gap", "method": {"name": "HSE06, without phonons or spin–orbit coupling", "program": "our DFT code", "known_error": "In our tests on six semiconductors with 4f electrons in the core, HSE06's gap was narrower than the measured one, mostly an edge of absorption, by 0.35 eV on average and by up to 0.6."}, "notes": ["Real 4f levels can lie within the gap, and absorb light below it.", "Coordinates of k are in the reciprocal axes of the conventional cell.", "The remaining notes are on the crystal's structure and ground state.", "Dy is calculated as trivalent, with its 4f electrons held in the core, so their moment and levels are left out. Its PAW file is pslibrary's, regenerated with an added f projector that was set by agreement with VASP."], "structure": {"cell": {"a": 6.988, "b": 7.724, "c": 10.147, "alpha": 92.06, "beta": 101.42, "gamma": 102.42}, "sites": [["Dy", "2i", 0.2141, 0.206, 0.0772], ["C", "2i", 0.0554, 0.8799, 0.2356], ["C", "2i", 0.0912, 0.5501, 0.9732], ["C", "2i", 0.1516, 0.7525, 0.4906], ["C", "2i", 0.1675, 0.0041, 0.3492], ["C", "2i", 0.2116, 0.9421, 0.4769], ["C", "2i", 0.3052, 0.0649, 0.5873], ["C", "2i", 0.3125, 0.292, 0.433], ["C", "2i", 0.3527, 0.2429, 0.5653], ["C", "2i", 0.4982, 0.0487, 0.9348], ["O", "2i", 0.0083, 0.9405, 0.1184], ["O", "2i", 0.0711, 0.684, 0.9109], ["O", "2i", 0.1844, 0.6814, 0.5994], ["O", "2i", 0.246, 0.4881, 0.9974], ["O", "2i", 0.4044, 0.1702, 0.9212], ["O", "2i", 0.4117, 0.0036, 0.1484], ["O", "2i", 0.474, 0.6105, 0.8081], ["N", "2i", 0.0003, 0.7103, 0.2503], ["N", "2i", 0.0528, 0.6539, 0.3747], ["N", "2i", 0.2229, 0.1768, 0.3268], ["H", "2i", -0.0133, 0.5224, 0.3809], ["H", "2i", 0.339, 0.0205, 0.6873], ["H", "2i", 0.3535, 0.43, 0.4114], ["H", "2i", 0.3794, 0.6603, 0.7449], ["H", "2i", 0.4185, 0.3426, 0.6494], ["H", "2i", 0.3975, 0.5545, 0.8731]], "relaxed_in": "r²SCAN+rVV10", "starting_structure": "a measured one from the Crystallography Open Database"}, "values": {"band_gap_eV": 3.24, "gap_type": "indirect, but nearly direct", "valence_top_at": "zone-boundary point k = (0, 0.5, 0)", "conduction_bottom_at": "Γ", "least_direct_gap_eV": 3.26, "least_direct_gap_at": "Γ"}, "ground_state": {"method": "r²SCAN+rVV10", "program": "our DFT code", "energy_above_hull_meV_per_atom": 174, "band_gap_eV": 2.37, "magnetic_order_without_4f_moments": "none"}, "notes_on_the_results": {"notes": ["The remaining notes are on the crystal's structure and ground state.", "Its volume ends 5% smaller than in the measured structure from which it began. The calculation leaves out thermal and zero-point expansion."]}, "run_times": {"this_property": ["Our DFT code, HSE06 single point with band energies (52 atoms, 24 k-points, bands at 4 k-points): 5.8 min on 32 vCPUs (AMD EPYC)."]}}